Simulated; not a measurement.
{"material": "amorphous SiO₂/largely crystalline HfO₂ with an oxide layer of 75% Ga and 25% Be", "family": "dipole layers between amorphous silica and largely crystalline hafnia", "design": {"dopant": "Be", "codopant": "Ga", "share": 75}, "added_cations_1e14_per_cm2": {"Be": 1.81, "Ga": 5.44}, "method": "Learned potentials made this structure. NEP89 quenched the two films, and PET-MAD relaxed them, and then, with every mass set to 25 u, melted the middle of the stack at 5000 K, held it at 3200 K for 4.5 ps, cooled it to 1400 K in 9 ps and then to 100 K, and relaxed it. r²SCAN at 500 eV (PAW, Γ point, dipole correction) then relaxed it for up to 12 steps, towards 0.12 eV/Å. Atoms tagged 0 stayed where the potentials put them, and those tagged 2 moved as one body. The undoped stacks' and crystalline oxides' values were calculated beforehand in the DFT code, with the same PAW files. A threshold shift is the vacuum step of a blank, which is the same stack with a layer of HfO₂, less this stack's.", "check_against_measurements": "This method missed its check: for six elements, differences between mean shifts were 0.32 V off, where 0.25 was allowed and predicting no change gives 0.44. That supports a large change's direction, and not its size. The other quantities are unchecked. No measured shift was compared for Be. No measured shift was compared for Ga.", "limits": "There is no silicon channel, gate metal or fixed charge, and the layer was put at the interface by hand. The potentials have no explicit long-range electrostatics. PET-MAD's energies favour large dipoles more than r²SCAN's do, so it probably exaggerates differences between layers. The slab's free faces can set its gap. The melt's height is fixed by an assumed volume for each oxide, which the added thickness mostly repeats.", "note": "This is one small glass. Its step scatters from glass to glass by 0.6 to 1.2 V, depending on the layer, so only the mean of many is a prediction. A state's shares are as the DFT code divides it among the atoms, and another division would give other shares.", "zero_of_the_shifts": "The blank only adds HfO₂ to HfO₂, which should shift nothing, yet its vacuum step lies 0.26 ± 0.05 V from that of the stack with no layer, for an unknown cause. So the zero of these shifts is unsure by about that much, and those from the blank were mostly more negative than the measured ones.", "threshold_shift_of_all_cells_V": {"mean": 0.163, "standard_error": 0.08, "cells": 128, "mean_from_the_stack_with_no_layer": 0.428}, "r2SCAN": {"vacuum_step_hafnia_less_silica_eV": -1.921, "slab_gap_eV": 3.767, "highest_filled_state_shares": {"O": 0.94, "Si": 0.0, "Hf": 0.01, "Be": 0.0, "Ga": 0.05}, "lowest_empty_state_shares": {"O": 0.41, "Si": 0.0, "Hf": 0.59, "Be": 0.0, "Ga": 0.0}, "threshold_shift_V": 0.096, "largest_force_left_eV_per_angstrom": 0.077, "dopants": {"Be": {"effective_coordination_number": 3.41, "oxygen_bond_angstrom": 1.601, "share_of_its_oxygens_on_Si": 0.43, "share_of_its_oxygens_on_Hf": 0.29}, "Ga": {"effective_coordination_number": 3.89, "oxygen_bond_angstrom": 1.846, "share_of_its_oxygens_on_Si": 0.24, "share_of_its_oxygens_on_Hf": 0.59}}, "Si_O_Si_bridges": 45, "oxygens_on_one_Si": 6, "O_O_bonds": 0}, "structure_from_the_learned_potentials": {"cell_angstrom": [10.5, 10.5, 28.0], "elements": "O Si O O O O O O Si Si O O O Si O O O Si O O Si O O O Si Si O Si Si Si Si O O O O O O Si Si O Si O Si O O O O O Si Si O O O Si O O O Si O O Si O Si O O Si Si O O O O O Hf O O O Hf O O O O O O O O O Hf O Hf O O O O O O O Hf O O O O O Hf O Hf O O O Hf O Hf Hf Hf O O O Hf O Hf Hf O O O Hf Hf O Hf O Hf O O Hf O O O Hf O Hf Hf Hf O Hf O O Be Ga O O Ga O Ga O Ga O Ga O O Ga O O Be O O", "tags": "1100001100011111010100011011000110001000100101011100010010010101011010002121112222112222121221221112211112122222121211112112212221221111121221111111111111111111111", "positions_angstrom": [[0.135, 4.315, 11.812], [0.808, 1.188, 9.177], [7.84, 9.416, 5.55], [8.157, 5.403, 7.34], [1.144, 0.239, 5.797], [3.814, 4.537, 5.538], [6.414, 8.733, 10.208], [6.498, 0.867, 9.678], [5.002, 1.686, 6.072], [2.759, 5.348, 6.5], [5.724, 2.92, 5.327], [4.112, 0.975, 11.741], [4.182, 9.921, 9.664], [3.201, 10.478, 10.865], [7.896, 4.756, 12.162], [6.365, 6.89, 12.22], [7.448, 3.324, 8.848], [9.299, 5.118, 11.376], [1.737, 1.59, 7.919], [2.742, 9.436, 12.095], [8.158, 5.497, 5.712], [0.932, 2.723, 5.599], [3.029, 6.828, 5.919], [9.149, 4.993, 9.759], [9.628, 8.215, 11.6], [9.995, 9.21, 8.602], [9.864, 8.586, 10.056], [1.29, 3.261, 11.332], [6.322, 9.556, 6.116], [4.019, 7.942, 6.534], [8.679, 4.283, 8.39], [4.885, 5.559, 9.97], [8.209, 8.779, 12.108], [1.177, 5.092, 6.399], [6.14, 9.698, 7.734], [0.122, 8.522, 5.554], [8.038, 0.974, 17.878], [4.744, 5.787, 8.396], [5.435, 4.437, 5.781], [9.903, 0.354, 8.652], [6.454, 5.328, 12.719], [5.652, 0.36, 5.456], [0.051, 3.935, 6.177], [5.197, 4.43, 12.181], [9.838, 3.474, 7.572], [5.023, 3.007, 9.921], [8.956, 8.503, 7.59], [1.774, 0.305, 10.159], [1.59, 9.357, 13.23], [6.156, 2.318, 9.003], [4.578, 7.365, 7.971], [5.369, 8.294, 5.702], [9.338, 4.465, 5.223], [6.672, 8.42, 11.772], [8.583, 6.984, 5.312], [2.973, 9.179, 6.444], [0.577, 2.551, 10.025], [1.333, 9.26, 6.401], [5.412, 1.902, 7.618], [2.769, 3.968, 10.995], [9.041, 8.372, 5.968], [5.813, 9.457, 12.7], [1.845, 1.586, 6.299], [8.073, 5.097, 16.717], [5.596, 4.886, 7.343], [4.38, 4.199, 10.793], [5.784, 9.936, 9.301], [3.397, 1.702, 5.89], [0.249, 8.858, 12.528], [3.217, 5.222, 8.083], [0.969, 8.95, 7.957], [6.674, 5.241, 5.082], [6.577, 7.766, 22.491], [5.153, 7.648, 14.886], [0.034, 6.027, 22.865], [9.169, 5.788, 19.27], [8.42, 9.501, 17.239], [9.283, 2.66, 19.358], [2.476, 9.523, 22.912], [5.28, 9.514, 22.861], [2.794, 4.268, 21.088], [0.075, 4.279, 20.901], [3.831, 9.447, 19.304], [4.034, 2.432, 19.314], [2.476, 6.017, 22.906], [8.05, 0.769, 21.1], [6.576, 0.766, 22.488], [7.722, 9.519, 22.918], [1.04, 4.105, 18.882], [0.081, 0.77, 20.904], [3.449, 5.466, 15.016], [0.026, 2.53, 22.855], [2.8, 0.768, 21.097], [1.112, 6.283, 18.503], [5.331, 7.76, 20.903], [8.053, 7.773, 21.107], [1.224, 9.597, 16.244], [6.761, 9.505, 18.758], [4.783, 0.276, 14.412], [5.323, 4.265, 20.895], [2.47, 2.522, 22.907], [4.929, 0.856, 17.432], [6.305, 0.989, 18.837], [9.344, 9.633, 19.256], [3.003, 0.723, 18.531], [0.083, 7.784, 20.912], [5.316, 4.802, 16.704], [8.047, 4.274, 21.095], [3.914, 6.017, 21.378], [7.717, 2.519, 22.906], [9.165, 6.023, 21.391], [1.326, 4.271, 22.484], [2.479, 7.757, 18.763], [5.329, 0.762, 20.9], [10.167, 8.321, 16.683], [5.279, 6.01, 22.857], [6.238, 7.606, 18.995], [10.386, 5.778, 15.517], [9.808, 6.433, 17.286], [6.469, 6.361, 16.224], [5.275, 2.518, 22.854], [1.483, 9.745, 18.412], [3.85, 6.186, 19.301], [1.332, 7.773, 22.495], [1.327, 0.772, 22.489], [6.518, 5.575, 18.955], [3.916, 9.518, 21.383], [7.722, 6.016, 22.916], [9.16, 2.523, 21.381], [2.776, 4.194, 17.765], [0.032, 9.531, 22.876], [3.91, 2.519, 21.377], [2.625, 8.002, 16.82], [4.176, 3.05, 15.271], [2.627, 0.649, 16.522], [8.113, 4.234, 18.557], [6.47, 3.032, 18.69], [6.572, 4.267, 22.483], [10.126, 0.879, 18.714], [9.169, 9.523, 21.395], [2.801, 7.771, 21.1], [4.799, 4.337, 18.638], [5.24, 7.444, 17.394], [10.19, 4.095, 17.497], [4.825, 0.242, 12.831], [4.208, 1.319, 15.766], [7.86, 7.466, 17.505], [1.39, 2.05, 18.82], [0.578, 1.936, 14.053], [7.366, 9.432, 15.58], [5.888, 9.292, 14.622], [1.267, 3.124, 15.374], [3.377, 7.272, 15.267], [1.478, 2.192, 12.506], [2.684, 4.045, 15.907], [6.23, 5.207, 14.352], [10.177, 0.309, 16.772], [10.05, 4.005, 15.487], [1.11, 0.1, 14.246], [2.09, 8.395, 14.452], [4.912, 4.494, 15.126], [9.639, 6.635, 11.759], [9.446, 2.65, 14.46]]}, "structure_after_r2SCAN": {"cell_angstrom": [10.5, 10.5, 28.0], "elements": "O Si O O O O O O Si Si O O O Si O O O Si O O Si O O O Si Si O Si Si Si Si O O O O O O Si Si O Si O Si O O O O O Si Si O O O Si O O O Si O O Si O Si O O Si Si O O O O O Hf O O O Hf O O O O O O O O O Hf O Hf O O O O O O O Hf O O O O O Hf O Hf O O O Hf O Hf Hf Hf O O O Hf O Hf Hf O O O Hf Hf O Hf O Hf O O Hf O O O Hf O Hf Hf Hf O Hf O O Be Ga O O Ga O Ga O Ga O Ga O O Ga O O Be O O", "tags": "1100001100011111010100011011000110001000100101011100010010010101011010002121112222112222121221221112211112122222121211112112212221221111121221111111111111111111111", "positions_angstrom": [[0.226, 4.325, 11.78], [0.818, 1.179, 9.173], [7.84, 9.416, 5.55], [8.157, 5.403, 7.34], [1.144, 0.239, 5.797], [3.814, 4.537, 5.538], [6.525, 8.719, 10.125], [6.543, 0.865, 9.67], [5.002, 1.686, 6.072], [2.759, 5.348, 6.5], [5.724, 2.92, 5.327], [4.136, 0.934, 11.72], [4.24, 9.906, 9.632], [3.243, 10.45, 10.815], [7.983, 4.68, 12.063], [6.481, 6.844, 12.069], [7.448, 3.324, 8.848], [9.386, 5.099, 11.328], [1.737, 1.59, 7.919], [2.799, 9.329, 11.953], [8.158, 5.497, 5.712], [0.932, 2.723, 5.599], [3.029, 6.828, 5.919], [9.218, 5.002, 9.72], [9.704, 8.197, 11.603], [9.995, 9.21, 8.602], [9.92, 8.59, 10.064], [1.354, 3.253, 11.289], [6.322, 9.556, 6.116], [4.019, 7.942, 6.534], [8.679, 4.283, 8.39], [4.914, 5.55, 9.961], [8.283, 8.768, 12.102], [1.177, 5.092, 6.399], [6.14, 9.698, 7.734], [0.122, 8.522, 5.554], [8.426, 1.029, 17.705], [4.744, 5.787, 8.396], [5.435, 4.437, 5.781], [9.903, 0.354, 8.652], [6.574, 5.304, 12.612], [5.652, 0.36, 5.456], [0.051, 3.935, 6.177], [5.275, 4.422, 12.158], [9.838, 3.474, 7.572], [5.045, 2.988, 9.921], [8.956, 8.503, 7.59], [1.811, 0.3, 10.128], [1.724, 9.297, 13.148], [6.17, 2.308, 8.994], [4.578, 7.365, 7.971], [5.369, 8.294, 5.702], [9.338, 4.465, 5.223], [6.771, 8.386, 11.679], [8.583, 6.984, 5.312], [2.973, 9.179, 6.444], [0.598, 2.549, 10.006], [1.333, 9.26, 6.401], [5.412, 1.902, 7.618], [2.82, 3.978, 10.968], [9.041, 8.372, 5.968], [5.894, 9.418, 12.583], [1.845, 1.586, 6.299], [8.448, 5.123, 16.528], [5.596, 4.886, 7.343], [4.428, 4.192, 10.784], [5.835, 9.936, 9.29], [3.397, 1.702, 5.89], [0.327, 8.794, 12.564], [3.217, 5.222, 8.083], [0.969, 8.95, 7.957], [6.674, 5.241, 5.082], [6.984, 7.813, 22.326], [5.477, 7.684, 14.78], [0.44, 6.074, 22.699], [9.55, 5.834, 19.107], [8.791, 9.554, 17.055], [9.659, 2.708, 19.2], [2.882, 9.571, 22.746], [5.687, 9.562, 22.695], [3.201, 4.315, 20.922], [0.482, 4.326, 20.736], [4.226, 9.5, 19.151], [4.412, 2.476, 19.15], [2.883, 6.065, 22.74], [8.457, 0.816, 20.935], [6.983, 0.814, 22.322], [8.129, 9.567, 22.752], [1.423, 4.155, 18.726], [0.488, 0.818, 20.739], [3.751, 5.501, 14.888], [0.433, 2.578, 22.69], [3.207, 0.816, 20.931], [1.498, 6.337, 18.338], [5.738, 7.808, 20.737], [8.46, 7.82, 20.941], [1.599, 9.622, 16.116], [7.152, 9.564, 18.569], [5.082, 0.324, 14.306], [5.73, 4.312, 20.729], [2.877, 2.57, 22.741], [5.302, 0.912, 17.275], [6.69, 1.038, 18.667], [9.718, 9.679, 19.093], [3.371, 0.773, 18.387], [0.49, 7.832, 20.746], [5.652, 4.869, 16.576], [8.454, 4.322, 20.929], [4.321, 6.065, 21.212], [8.124, 2.567, 22.741], [9.572, 6.07, 21.225], [1.733, 4.319, 22.319], [2.865, 7.808, 18.622], [5.736, 0.809, 20.734], [10.54, 8.367, 16.527], [5.686, 6.058, 22.691], [6.677, 7.66, 18.85], [10.77, 5.814, 15.376], [10.201, 6.489, 17.134], [6.812, 6.415, 16.088], [5.682, 2.566, 22.688], [1.867, 9.784, 18.282], [4.222, 6.214, 19.146], [1.739, 7.82, 22.329], [1.734, 0.819, 22.324], [6.909, 5.619, 18.767], [4.323, 9.566, 21.218], [8.129, 6.063, 22.75], [9.567, 2.571, 21.216], [3.131, 4.225, 17.598], [0.439, 9.578, 22.71], [4.317, 2.566, 21.211], [3.025, 8.06, 16.687], [4.478, 3.114, 15.137], [2.968, 0.703, 16.387], [8.489, 4.275, 18.381], [6.851, 3.076, 18.516], [6.979, 4.315, 22.317], [10.497, 0.926, 18.546], [9.576, 9.571, 21.23], [3.208, 7.818, 20.934], [5.165, 4.382, 18.478], [5.631, 7.501, 17.284], [10.56, 4.146, 17.361], [4.968, 0.229, 12.74], [4.538, 1.394, 15.639], [8.249, 7.506, 17.337], [1.76, 2.099, 18.668], [0.758, 1.904, 14.012], [7.693, 9.444, 15.421], [6.186, 9.342, 14.5], [1.536, 3.145, 15.226], [3.695, 7.298, 15.118], [1.564, 2.16, 12.425], [2.955, 4.074, 15.736], [6.476, 5.237, 14.246], [10.552, 0.351, 16.62], [10.323, 4.057, 15.376], [1.342, 0.077, 14.147], [2.344, 8.381, 14.352], [5.193, 4.559, 15.033], [9.68, 6.616, 11.743], [9.657, 2.673, 14.434]]}, "run_times": ["melt and quench of 2 cells with the learned potential PET-MAD, 64 runs (163 atoms): 2,956 to 6,486 s each on 4 vCPUs (AMD EPYC).", "r²SCAN relaxation, 128 runs (163 atoms): 114 to 1,093 s each on 16 vCPUs (AMD EPYC, Intel Xeon).", "HSE06 single point, 4 runs (163 atoms): 380 to 1,127 s each on 16 vCPUs (AMD EPYC, Intel Xeon)."]}